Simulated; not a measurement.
{"formula": "TmNbO4", "space_group": "C2/c", "property": "dielectric response", "method": {"name": "r²SCAN perturbation theory, at 0 K", "program": "our DFT code", "known_error": "In our tests against measurements, in r²SCAN, electronic permittivities under 5, in transition metals' compounds, were typically 10% off (4 crystals), and static ones under 20 were 4% off (85, mostly measured at room temperature); in oxides with 4f in the core, three electronic ones were within 7% and four static ones under 30 were 1 to 22% off."}, "notes": ["The indices and the reflectance, at normal incidence, hold well below the gap and above the vibrations, and the polarisability is by Clausius and Mossotti's relation. A single permittivity is a mean over directions, and the single index and the reflectance follow from the mean electronic permittivity. The principal indices are listed lowest first, and the birefringence is their spread.", "Tensors have x along a and y in the plane of a and b, and a Born tensor is that of the atom at its site's listed position, with a row for each direction of the field. An element's sites are numbered in the structure's order.", "The listed frequencies are harmonic, at Γ and transverse, with each degenerate set given once. Stability away from Γ wasn't calculated.", "The remaining notes are on the crystal's structure and ground state.", "Tm is calculated as trivalent, with its 4f electrons held in the core, so their moment and levels are left out. Its PAW file is pslibrary's, regenerated with an added f projector that was set by agreement with VASP.", "Tm's empty 4f level may really lie below the conduction band, and narrow the gap.", "The gap in r²SCAN is usually too narrow, unless a real 4f level lies inside it."], "structure": {"cell": {"a": 7.015, "b": 10.822, "c": 5.054, "beta": 132.14}, "sites": [["Tm", "4e", 0, 0.1281, 0.25], ["Nb", "4e", 0, 0.6097, 0.25], ["O", "8f", 0.1649, 0.2879, 0.663], ["O", "8f", 0.2499, 0.0322, 0.7934]], "relaxed_in": "r²SCAN", "starting_structure": "a calculated one from the Materials Project"}, "values": {"static_permittivity": 19.5, "electronic_permittivity": 4.52, "ionic_permittivity": 15.0, "refractive_index": 2.13, "principal_refractive_indices": [2.081, 2.1, 2.197], "birefringence": 0.116, "reflectance_below_the_gap": 0.13, "electronic_polarisability_Å3_per_formula_unit": 9.17, "static_permittivity_tensor": [[24.3, 0, -5.8], [0, 13.7, 0], [-5.8, 0, 20.5]], "electronic_permittivity_tensor": [[4.64, 0, -0.21], [0, 4.33, 0], [-0.21, 0, 4.59]], "born_charges_e": [{"site": "Tm", "mean": 4.24, "tensor": [[4.48, 0, -0.13], [0, 3.87, 0], [0.37, 0, 4.39]]}, {"site": "Nb", "mean": 5.49, "tensor": [[5.67, 0, -0.48], [0, 5.28, 0], [-1.03, 0, 5.52]]}, {"site": "O1", "mean": -2.43, "tensor": [[-3.29, 0.94, 0.33], [0.95, -2.44, -0.48], [0.37, -0.35, -1.54]]}, {"site": "O2", "mean": -2.44, "tensor": [[-1.78, 0.12, -0.02], [-0.02, -2.13, -0.66], [-0.04, -0.68, -3.41]]}], "infrared_active_frequencies_cm-1": [147, 157, 167, 185, 196, 238, 289, 344, 386, 454, 551, 585, 635, 660, 792], "permittivity_that_each_adds": [0.11, 5.76, 1.79, 0.65, 0.78, 1.9, 0.05, 0.65, 0.46, 0.55, 0.05, 1.03, 0.43, 0.75, 0.03], "other_optical_frequencies_cm-1": [118, 119, 126, 181, 196, 224, 241, 326, 341, 343, 389, 431, 447, 477, 675, 695, 714, 814], "highest_polar_longitudinal_frequency_cm-1": 846}, "ground_state": {"method": "r²SCAN", "program": "our DFT code", "energy_above_hull_meV_per_atom": 0, "magnetic_order_without_4f_moments": "none"}, "notes_on_the_results": {"notes": ["Of the 15.0 that the ions add to the mean permittivity, 5.76 comes from the vibration at 157 cm⁻¹ (kinetic energy 86% O and 10% Nb), 1.90 from that at 238 cm⁻¹ (90% O) and 1.79 from that at 167 cm⁻¹ (91% O). The lowest vibration that adds 0.1 or more is at 147 cm⁻¹ (50% Nb, 40% Tm and 11% O), and adds 0.11. The polar vibrations' mean frequency, weighted by what each adds and taken over inverse squares, is 195 cm⁻¹.", "The lowest optical vibration's kinetic energy is 85% Tm and 13% Nb, and the highest one's 96% O.", "The structure's symmetry forbids piezoelectricity."]}, "run_times": {"this_property": ["Our DFT code, r²SCAN DFPT Γ-point phonons, permittivity and Born charges with their ground state (12 atoms, 75 k-points, 144-point k-mesh for the field's response in a reduced basis, 768-point k-mesh for the sum of the electric susceptibility): 3.4 min on 16 vCPUs (AMD EPYC)."]}}